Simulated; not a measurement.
{"material": "amorphous Ge₂₉S₇₁", "nominal_atomic_percent": {"Ge": 29.0, "S": 71.0}, "how_its_cells_were_made": "A learned potential (a NEP) cooled 6 melts of about 100 atoms (starting temperature 1200 K) at 0.7 K/ps, under 0.3 GPa, and another, PET-MAD, annealed them. VASP, in r²SCAN+rVV10 without spin, then relaxed each glass's atoms and volume at 0 K. The melts were cooled under a load, which was chosen to bring six trial glasses near their measured densities. So fast a quench leaves more disorder than a real glass has, and the composition may really crystallise or unmix.", "cell": "Number 5 of 6. One cell's values scatter about the glass's.", "atoms_in_the_cell": {"Ge": 29, "S": 71}, "structure": {"method": "A learned potential's quench, last relaxed in r²SCAN+rVV10 by our DFT code.", "cubic_cell_side_angstrom": 14.19, "positions_angstrom": {"Ge": [[4.39, 6.42, 3.14], [3.45, 9.27, 12.96], [7.8, 3.35, 13.45], [1.12, 8.33, 1.48], [4.52, 13.61, 2.6], [3.15, 11.51, 7.2], [9.88, 4.91, 11.4], [10.62, 7.36, 5.88], [6.47, 4.91, 4.53], [4.38, 1.02, 10.71], [6.24, 7.81, 11.39], [2.03, 2.66, 10.02], [6.79, 10.28, 13.65], [12.39, 12.27, 0.07], [13.83, 2.48, 7.36], [5.06, 0.27, 7.38], [13.24, 4.49, 10.03], [10.33, 12.24, 9.3], [12.22, 13.38, 6.87], [12.76, 12.85, 3.45], [12.47, 1.3, 1.33], [1.99, 8.79, 4.81], [8.21, 8.86, 5.22], [1.14, 13.62, 1.29], [12.76, 5.57, 6.79], [5.77, 1.66, 4.98], [6.32, 11.25, 2.96], [4.39, 9.46, 8.83], [9.71, 11.66, 12.04]], "S": [[7.3, 5.89, 6.38], [12.19, 11.8, 5.31], [11.85, 11.41, 2.04], [8.98, 5.24, 13.41], [6.35, 9.38, 9.82], [4.36, 7.29, 12.44], [4.99, 10.31, 6.84], [13.7, 8.5, 14.14], [0.81, 12.92, 3.37], [10.55, 5.47, 7.08], [0.36, 9.26, 3.34], [6.59, 9.53, 1.56], [1.59, 9.44, 11.68], [12.81, 7.4, 5.53], [2.2, 0.51, 10.65], [1.72, 3.03, 7.87], [11.52, 0.09, 13.9], [11.82, 0.67, 3.37], [9.96, 2.71, 11.12], [10.07, 13.61, 11.03], [4.0, 8.52, 3.86], [6.58, 6.24, 2.75], [6.66, 13.26, 2.04], [13.4, 3.79, 5.61], [3.43, 6.68, 7.08], [14.02, 0.43, 6.54], [9.82, 3.16, 1.95], [7.83, 8.51, 12.81], [9.15, 12.85, 7.51], [8.66, 6.06, 9.87], [7.46, 2.93, 4.29], [0.4, 12.24, 13.9], [10.3, 0.32, 7.03], [4.18, 3.2, 10.27], [11.57, 10.76, 12.86], [7.96, 2.34, 11.45], [1.47, 10.61, 6.05], [3.29, 13.54, 0.73], [9.47, 7.49, 3.98], [0.71, 3.84, 11.38], [3.33, 5.81, 1.28], [5.48, 0.69, 12.64], [12.32, 2.72, 8.99], [3.06, 11.18, 9.41], [3.06, 13.68, 6.78], [9.68, 9.1, 6.9], [6.54, 13.93, 5.78], [8.07, 12.1, 13.49], [5.79, 14.02, 9.42], [1.42, 6.14, 1.95], [5.63, 3.9, 13.6], [4.91, 2.45, 6.88], [4.77, 2.06, 14.0], [6.44, 7.72, 6.09], [3.2, 7.54, 8.93], [4.25, 11.7, 3.72], [4.23, 4.82, 4.69], [11.61, 3.34, 0.96], [6.75, 5.79, 10.57], [4.14, 1.42, 3.46], [8.58, 1.96, 0.84], [9.51, 10.38, 10.21], [0.67, 7.81, 12.56], [4.89, 10.97, 12.69], [13.98, 6.01, 8.6], [2.96, 9.44, 0.91], [12.47, 12.16, 8.72], [7.86, 10.97, 4.57], [1.68, 6.9, 6.01], [11.98, 5.63, 11.49], [0.47, 1.55, 1.04]]}}, "density": {"method": "The volume that VASP's r²SCAN+rVV10 gave after the learned potential's quench.", "known_error": "It was about 4% under the measured density in 32 chalcogenide glasses and films.", "g_per_cm3": 2.55}, "thermal_conductivity": {"method": "Calculated by the harmonic theory of Allen and Feldman, in r²SCAN+rVV10 without spin, by our plane-wave PAW DFT code. That relaxed the cell's atoms again at its volume, to 0.003 eV/Å, and found its force constants by perturbation theory, at 300 eV and Γ. They were interpolated to 4×4×4 wavevectors, with the long-ranged forces of the Born charges. A mode's diffusivity sums its couplings to the others by the heat flux, and we gave that sum's delta function a Gaussian's standard deviation of 0.63 meV, which is four spacings of the lower half of the modes. The modes have Bose–Einstein statistics, and the structure is frozen at every temperature. Anharmonicity, the long free paths of sound waves, any electrons' heat and a film's interfaces are left out.", "known_error": "It usually reads low, and it failed its check on changes. For about 35 chalcogenide glasses and films at room temperature, it gave a median of about 0.75 of the measured value, and 0.6 to 1.15 for eight in ten. Most bulk selenides read about 0.7, as did Ge₂Sb₂Te₅, the best-measured film, while one laboratory's films and two Te-rich glasses mostly read high. It followed the changes among bulk Ge–Ga–Se glasses, but among like tellurides it did worse than assuming none. Other temperatures are unchecked, and many such glasses soften or crystallise below 600 K.", "at_300_k_w_per_m_k": 0.187, "along_x_y_and_z_at_300_k_w_per_m_k": [0.186, 0.162, 0.213], "by_temperature_w_per_m_k": {"100 K": 0.145, "150 K": 0.164, "200 K": 0.176, "250 K": 0.183, "300 K": 0.187, "400 K": 0.192, "500 K": 0.194, "600 K": 0.195}}, "dielectric_response": {"method": "Perturbation theory in r²SCAN+rVV10 by our DFT code, on one shifted k-point, with the ions' part from the harmonic modes at Γ. One soft mode can dominate that part in a cell.", "known_error": "These weren't checked against measurements, and defect levels in a quenched cell's gap can inflate them. In 99 chalcogenide cells the electronic constant was a median 6% above that of a method in VASP, and the static one 9%.", "electronic_dielectric_constant": 4.24, "static_dielectric_constant": 5.58, "mean_born_charges_e": {"Ge": 2.46, "S": -1.0}}, "run_times": ["r²SCAN+rVV10 relaxation, perturbation theory with a field and Allen–Feldman sums in our DFT code (100 atoms): 565 s on 16 vCPUs (AMD EPYC)."]}